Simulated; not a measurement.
{"formula": "La6Ru2PtCl3", "space_group": "C2/m", "property": "plasma frequency and Fermi velocity", "method": {"name": "r²SCAN+rVV10", "program": "The DFT code and BoltzTraP2 26.3.1", "known_error": "In our tests on 28 metals, its plasma frequencies missed the measured ones by 13% in the median and were mostly too high, most of all in the magnets Fe and FeSn, at 1.7 and 2.6 times the measured."}, "notes": ["BoltzTraP2 interpolated the bands from 504 irreducible k-points. The sums over the Fermi surface are at 300 K, without spin–orbit coupling. The plasma frequency is Drude's, unscreened. All electrons are taken to have one mean free path λ, which isn't calculated. Correlations that make electrons heavier are left out."], "values": {"plasma_frequency_eV": 2.63, "rms_fermi_velocity_1e5_m_per_s": 4.6, "resistivity_times_mean_free_path_1e-16_ohm_m2": 34.5, "lowest_plasma_frequency_eV": 0.79, "highest_plasma_frequency_eV": 3.18, "resistivity_times_mean_free_path_along_best_axis_1e-16_ohm_m2": 23.8, "resistivity_times_mean_free_path_along_worst_axis_1e-16_ohm_m2": 310}, "structure": {"cell": {"a": 7.135, "b": 12.363, "c": 7.924, "beta": 107.48}, "sites": [["La", "4i", 0.2762, 0, 0.7914], ["La", "8j", 0.2419, 0.1727, 0.2079], ["Ru", "4g", 0, 0.3337, 0], ["Pt", "2a", 0, 0, 0], ["Cl", "2d", 0, 0.5, 0.5], ["Cl", "4h", 0, 0.1694, 0.5]], "relaxed_in": "r²SCAN+rVV10", "starting_structure": "a calculated one from the Alexandria database"}, "ground_state": {"method": "r²SCAN+rVV10", "program": "dft", "energy_above_hull_meV_per_atom": 0, "magnetic_order": "none"}, "notes_on_the_results": {"notes": ["The plasma frequency is 3.18 eV along a, 3.16 along b and 0.79 normal to the ab plane, with a root mean square of 2.63. On their own k-mesh, these sums have 0.35 states per eV and atom at the Fermi level.", "The resistivity times λ is 23.8 × 10⁻¹⁶ Ω m² along a, 24.0 along b and 310 normal to the ab plane, with a harmonic mean of 34.5."]}, "run_times": {"this_property": ["r²SCAN+rVV10 single point with band energies, 5 runs (12 atoms, 180 k-points): from 28 s to 48 s (both of those: bands at 320 k-points) on 16 vCPUs (Intel Xeon), summing to 3.2 min.", "BoltzTraP2, band interpolation and Boltzmann transport, 3 runs (12 atoms, 5 bands): from 3 s (185 irreducible k-points) to 7 s (504 irreducible k-points) on 4 vCPUs (AMD EPYC), summing to 14 s.", "Together these used 52 vCPU-minutes."]}}